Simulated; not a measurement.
{"formula": "BaGa2Al", "space_group": "Pnma", "property": "relaxed structure and formation energy", "method": {"name": "r²SCAN", "program": "dft", "known_error": "On alloys and other crystals with few anions or none in our tests, it missed measured formation enthalpies by 0.05 eV per atom and volumes by 1.5% on average. Its competing phases and elements may have used any of our builds. Put on one zero, their energies agreed within 0.13 meV per atom in nine of ten, but about one magnetic run in fifty ended in another state."}, "notes": ["A learned potential took the relaxation's first steps, and DFT finished it. No distortion of lower symmetry was looked for, except any that an order of spins or orbitals brings, so the crystal may be unstable against one.", "The hull is built from a list of measured and predicted phases of these elements, in the same method. Most of those were relaxed by a learned potential and then loosely by DFT, which in a few left the potential's cell as it was.", "The states at the Fermi level are averaged over about 0.1 eV.", "A label such as Ba1 counts that element's sites, in the structure's order.", "The formation energy is relative to bcc Ba, α-Ga and fcc Al.", "Our list of phases has no other structure of this formula, so none was compared."], "structure": {"cell": {"a": 15.354, "b": 4.39, "c": 11.814}, "sites": [["Ba", "4c", 0.0602, 0.25, 0.2491], ["Ba", "4c", 0.297, 0.25, 0.0251], ["Ga", "4c", 0.0173, 0.25, 0.5442], ["Ga", "4c", 0.1073, 0.25, 0.7276], ["Ga", "4c", 0.2752, 0.25, 0.7408], ["Ga", "4c", 0.3734, 0.25, 0.5354], ["Al", "4c", 0.0555, 0.25, 0.9441], ["Al", "4c", 0.3146, 0.25, 0.3227]], "relaxed_in": "r²SCAN", "before_relaxation": {"source": "a calculated one from the Alexandria database", "space_group": "Pnma", "cell": {"a": 15.425, "b": 4.436, "c": 11.871}, "sites": [["Ba", "4c", 0.0575, 0.25, 0.2475], ["Ba", "4c", 0.297, 0.25, 0.0258], ["Ga", "4c", 0.016, 0.25, 0.5459], ["Ga", "4c", 0.1088, 0.25, 0.729], ["Ga", "4c", 0.2784, 0.25, 0.7417], ["Ga", "4c", 0.3731, 0.25, 0.5361], ["Al", "4c", 0.0555, 0.25, 0.945], ["Al", "4c", 0.3118, 0.25, 0.3233]]}}, "values": {"formation_energy_eV_per_atom": -0.463, "energy_above_hull_meV_per_atom": 26, "cohesive_energy_eV_per_atom": 3.29, "band_gap_eV": 0.0, "states_at_fermi_level_per_eV_per_atom": 0.38, "unenhanced_sommerfeld_coefficient_mJ_per_K2_per_mol_of_atoms": 0.89, "density_g_per_cm3": 5.07, "volume_Å3_per_atom": 24.88, "magnetic_order": "none", "dimensions_of_bonding": 3, "is_polar": false, "nearest_neighbours_Å": {"Ga–Ga": 2.49, "Ga–Al": 2.67, "Ba–Ga": 3.35}, "neighbours": {"Ba1": "9 Ga at 3.35 to 3.55 Å and 3 Al (1 at 3.60 and 2 at 3.63 Å)", "Ba2": "10 Ga at 3.38 to 3.61 Å and 4 Al (1 at 3.53, 2 at 3.67 and 1 at 3.83 Å)", "Ga1": "3 Ga (2 at 2.49 and 1 at 2.57 Å) and 6 Ba at 3.48 to 3.61 Å", "Ga2": "2 Ga at 2.57 and 2.58 Å, 3 Al (1 at 2.68 and 2 at 2.74 Å) and 4 Ba (2 at 3.39 and 2 at 3.56 Å)", "Ga3": "2 Ga at 2.58 and 2.86 Å, 2 Al at 2.77 Å and 5 Ba (2 at 3.35, 1 at 3.38 and 2 at 3.54 Å)", "Ga4": "4 Al (1 at 2.67, 2 at 2.68 and 1 at 2.81 Å), 1 Ga at 2.86 Å and 4 Ba (2 at 3.42 and 2 at 3.50 Å)", "Al1": "4 Ga (3 at 2.68 and 1 at 2.81 Å), 4 Al (2 at 3.08 and 2 at 3.30 Å) and 4 Ba (1 at 3.60, 2 at 3.63 and 1 at 3.83 Å)", "Al2": "5 Ga (1 at 2.67, 2 at 2.74 and 2 at 2.77 Å), 2 Al at 3.30 Å and 3 Ba (1 at 3.53 and 2 at 3.67 Å)"}, "lowest_mixture_of_other_formulas": [{"formula": "BaGa2Al2", "space_group": "I4/mmm", "share_of_atoms": 0.625, "formation_energy_eV_per_atom": -0.438, "structure_is_from": "the Materials Project"}, {"formula": "BaGa2", "space_group": "P6/mmm", "share_of_atoms": 0.375, "formation_energy_eV_per_atom": -0.577, "structure_is_from": "the Materials Project"}], "energy_above_that_mixture_meV_per_atom": 26}, "notes_on_the_results": {"notes": ["No moments survive from a start with parallel spins."]}, "run_times": {"relaxation_and_ground_state": ["The learned potential PET-MAD, first guess at the structure, which DFT may not use (32 atoms): 9 s on 4 vCPUs (AMD EPYC).", "r²SCAN single point (32 atoms, 12 k-points, spin-polarised): 51 s on 4 vCPUs (Intel Xeon).", "r²SCAN single point, 3 runs (32 atoms): from 9 s (48 k-points, light settings) to 30 s (144 k-points) on 16 vCPUs, summing to 66 s.", "r²SCAN relaxation (32 atoms, 60 k-points, 6 steps): 46 s on 16 vCPUs (Intel Xeon).", "r²SCAN single point with band energies (32 atoms, 56 k-points, bands at 87 k-points): 35 s on 16 vCPUs (Intel Xeon).", "Together these used 43 vCPU-minutes."]}}